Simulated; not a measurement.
{"formula": "Zr3CuC", "space_group": "Cmcm", "property": "optical response and colour of a metal", "method": {"name": "r²SCAN", "program": "dft", "known_error": "In our tests on 21 metals, its reflectance near 633 nm missed the measured one by 4 percentage points in the median, but by 19 to 28 in copper, TiN and AuAl₂, and in an earlier test by 38 in VN."}, "notes": ["The spectrum is that of independent particles, without local fields or spin–orbit coupling. The free electrons' damping isn't calculated, but taken as 0.1 eV. The transitions between bands are smeared by 0.1 eV, and their lifetimes, which would smooth peaks and dips, are left out.", "A reflectance is a flat surface's at normal incidence, and the colour is that of its mirror reflection in daylight. They and ε are means over polarisations. The film is free-standing and has that mean ε, and the sunlight is AM1.5G. The sphere is far smaller than the wavelength, and a value for a range is a mean over photon energy. The dip is the lowest clear local minimum from 390 to 750 nm, and its place is only rough.", "r²SCAN puts the filled d bands of Cu too high, so any transitions from them begin too low, in a true metal by some tenths of an eV.", "The lowest plasmon is taken as the first energy at which ε₁ rises through zero with an ε₂ under 2, or under 5 if that zero is sharp. The strongest peak of energy loss can lie far higher. Over 8 eV ε₁ often grazes zero, so the plasmon can be many eV wide, and another zero could have counted. Its energy hasn't been tested against measurement."], "values": {"unscreened_plasma_energy_of_free_electrons_eV": 2.85, "least_unscreened_plasma_energy_over_polarisations_eV": 2.6, "polarisation_of_plasmon_and_onset": "along a", "lowest_plasmon_eV": 16.93, "interband_onset_eV": null, "reflectance_percent": {"450 nm": 36, "550 nm": 47, "633 nm": 57, "650 nm": 59}, "permittivity_at_633_nm": {"ε1": -5.2, "ε2": 14}, "dip_in_reflectance": {"wavelength_nm": 470, "reflectance_percent": 35}, "interband_ε2": {"0.5 eV": 55, "0.75 eV": 40, "1 eV": 34, "1.25 eV": 32, "1.5 eV": 26, "2 eV": 13, "3 eV": 11, "5 eV": 9.4}, "plasmonic_quality_−ε1/ε2_at_633_nm": 0.36, "colour_CIELAB": {"L*": 74, "a*": 5, "b*": 13, "C*": 14}, "sunlight_absorbed_by_an_opaque_piece_percent": 46, "daylight_through_a_10_nm_film_percent": 38, "width_of_hyperbolic_range_eV": 0.0, "absorption_of_a_small_sphere_in_water_um2_per_um3": {"400 to 700 nm": 19, "700 to 1350 nm": 5.0}, "mean_interband_ε2_from_800_to_2500_nm": 36}, "structure": {"cell": {"a": 3.367, "b": 11.394, "c": 8.959}, "sites": [["Zr", "4c", 0, 0.0614, 0.25], ["Zr", "8f", 0, 0.3714, 0.0592], ["Cu", "4c", 0, 0.7506, 0.25], ["C", "4a", 0, 0, 0]], "relaxed_in": "r²SCAN", "starting_structure": "a calculated one from the Open Quantum Materials Database"}, "ground_state": {"method": "r²SCAN", "program": "dft", "energy_above_hull_meV_per_atom": 0, "magnetic_order": "none"}, "notes_on_the_results": {"notes": ["The free electrons' plasma energy is 2.85 eV (3.2 along a, 2.7 along b and 2.6 along c). The plasmon is given for light polarised along a, where the crystal conducts best. That polarisation's ε₁ first rises through zero at 0.85 eV, but with an ε₂ of 37 that is too damped to count as a plasmon. The lowest zero that is sharp, or has little loss, is the plasmon at 16.93 eV.", "Up to 8 eV, the mean ε₂ of the transitions between bands has a local peak of 12 at 3.0 eV. For light polarised along a, the ε₂ of the transitions between bands is already over 1 at 0.3 eV, the lowest energy that is looked at, so no onset is given. A clear window, in which it stays under 1 just above the plasmon, is looked for only where the plasmon lies under 5 eV.", "At 633 nm, depending on the polarisation, it reflects 52% along a, 57% along b and 61% along c, a contrast of 9 points.", "Between 0.5 and 5 eV, a small sphere of it in water absorbs with its most prominent peak at 2.43 eV, where its cross-section for each volume is 25 μm² per μm³ and ε is −0.87 + 7.1i for the polarisation that absorbs most. By 5 eV that cross-section has risen further, to 49. The sphere's plasmon needs ε₁ near −3.5 and a small ε₂.", "From 4.70 eV to 6.40 eV, ε₁ is negative for one polarisation and positive for another, and that is the widest of several such stretches. But to count as hyperbolic it has to be larger in size than ε₂ in both, and no such range is 0.05 eV wide. Within that stretch it comes nearest at 5.00 eV, where ε is −1.3 + 10i along a, 0.08 + 8.8i along b and 1.2 + 9.1i along c."]}, "run_times": {"this_property": ["r²SCAN single point with independent-particle optics (10 atoms, 432 k-points, 216-point k-mesh for the optics, 143 bands, k·p interpolation between the k-points): 1.9 min on 4 vCPUs (AMD EPYC)."]}}